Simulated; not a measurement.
{"material": "amorphous B₀.₉Al₀.₁O₁.₅ on monolayer WS₂", "family": "amorphous insulators on monolayer channels", "design": {"channel": "WS2", "host": "B", "guest": "Al", "share": 0.1, "nitrogen": 0}, "what": "one cell of amorphous B₀.₉Al₀.₁O₁.₅", "formula": "Al5B47O78", "method": "Quenched from the melt with the learned potential PET-MAD, which also gave the vibrations, and relaxed with its cell in r²SCAN (our DFT code). The gap with vibrations is from one snapshot, so its difference from the gap at rest is noisy. A gap is at Γ. It passes over one filled level for every 20 anions, and up to as many empty ones that are spread over fewer than ten atoms. The optical permittivity is from r²SCAN in VASP.", "check_against_measurements": {"summary": "This method failed its check, against 20 barriers for holes by photoemission on MoS₂ and WS₂ of one or more layers. A change of insulator was 1.31 eV off (root mean square), where 0.5 was allowed and predicting no change gives 1.28. The values were 1.0 eV off, and the worst, one each of TiO₂ and ZnO, 2.5 eV. Three changes of channel on silica were 0.95 eV off, against 0.57. Six conduction edges by internal photoemission were from 0.4 eV too low to 1.4 eV too high. These figures are from before hydrogen was tethered to the anions in the melt. The channel's gap, which the barrier for electrons subtracts, is unchecked, as are the density, the permittivity and the bonds.", "properties": {}}, "caveats": ["By our own rule, a cell is partly crystallised if its cations' strongest Bragg peak is over half a perfect crystal's. Glassy ones have 0.15 to 0.4 of it, and some lie between.", "The hybrid's gaps of these glasses can miss those of real films by about 2 eV either way. Silica's is 9.9 eV against a measured 8.9 (Afanas'ev and Stesmans, 2000)."], "quench_ps": 14.4, "partly_crystallised": false, "density_g_cm3": 1.655, "optical_permittivity_zz": 1.962, "gap_ev": {"r2scan": 5.95, "hse06": 7.053, "dielectric_dependent_pbe0": 10.436, "dielectric_dependent_pbe0_with_vibrations": 9.969}, "cations": {"Al": {"anions_around": 4.0, "median_bond_angstrom": 1.723}, "B": {"anions_around": 3.0, "median_bond_angstrom": 1.367}}, "largest_force_left_ev_angstrom": 0.055, "structure_from_learned_potential": {"lattice_angstrom": [[12.302, 0.0, 0.0], [0.0, 12.302, 0.0], [0.0, 0.0, 12.302]], "sites_fractional": [["B", 0.5257, 0.7774, 0.0653], ["B", 0.096, 0.6028, 0.8545], ["B", 0.8197, 0.2448, 0.9403], ["O", 0.378, 0.0874, 0.7703], ["O", 0.6622, 0.1695, 0.3758], ["B", 0.4051, 0.8327, 0.9162], ["Al", 0.1195, 0.3723, 0.0967], ["O", 0.9997, 0.1433, 0.2984], ["B", 0.3026, 0.6917, 0.3312], ["O", 0.9758, 0.3907, 0.4914], ["O", 0.4588, 0.0848, 0.2497], ["B", 0.3669, 0.0238, 0.2712], ["O", 0.6662, 0.0204, 0.9654], ["O", 0.3347, 0.429, 0.8808], ["B", 0.0135, 0.5717, 0.1569], ["O", 0.0099, 0.9181, 0.0856], ["B", 0.7058, 0.7046, 0.0522], ["O", 0.297, 0.8041, 0.9191], ["O", 0.7004, 0.3125, 0.708], ["O", 0.8682, 0.8116, 0.4367], ["O", 0.0406, 0.23, 0.8119], ["O", 0.8774, 0.3247, 0.6429], ["B", 0.2498, 0.7044, 0.9144], ["B", 0.6672, 0.2273, 0.2815], ["B", 0.0396, 0.8588, 0.6582], ["O", 0.963, 0.7858, 0.6816], ["O", 0.4133, 0.2653, 0.8393], ["B", 0.6191, 0.734, 0.4115], ["O", 0.9627, 0.9673, 0.3618], ["B", 0.8086, 0.5508, 0.1447], ["O", 0.2222, 0.2771, 0.8302], ["O", 0.8075, 0.9917, 0.4652], ["B", 0.2413, 0.0709, 0.1248], ["O", 0.6755, 0.0944, 0.5524], ["O", 0.0923, 0.322, 0.97], ["O", 0.1396, 0.6978, 0.898], ["B", 0.2687, 0.5164, 0.8821], ["O", 0.0619, 0.2822, 0.6254], ["O", 0.7893, 0.6365, 0.077], ["O", 0.1981, 0.6771, 0.281], ["O", 0.7378, 0.2724, 0.521], ["O", 0.8039, 0.1392, 0.9099], ["B", 0.3351, 0.7074, 0.5406], ["B", 0.9717, 0.3318, 0.5845], ["O", 0.842, 0.9924, 0.0354], ["O", 0.3792, 0.9301, 0.3243], ["B", 0.9963, 0.0712, 0.3835], ["B", 0.6918, 0.1803, 0.4815], ["B", 0.8076, 0.5881, 0.5433], ["B", 0.1308, 0.7304, 0.2], ["Al", 0.4727, 0.8352, 0.276], ["Al", 0.136, 0.6295, 0.4109], ["B", 0.3748, 0.9775, 0.779], ["O", 0.1628, 0.5125, 0.8468], ["O", 0.018, 0.9365, 0.579], ["O", 0.4138, 0.2553, 0.1635], ["O", 0.7786, 0.6951, 0.8196], ["O", 0.1859, 0.9929, 0.0684], ["O", 0.6888, 0.4772, 0.8064], ["O", 0.6634, 0.4444, 0.3518], ["B", 0.9593, 0.2141, 0.0831], ["O", 0.7666, 0.8859, 0.8199], ["O", 0.1648, 0.8255, 0.1599], ["B", 0.3088, 0.255, 0.1288], ["B", 0.8829, 0.9206, 0.4254], ["O", 0.0185, 0.2774, 0.1641], ["O", 0.7301, 0.4807, 0.176], ["O", 0.9922, 0.1099, 0.0735], ["B", 0.0515, 0.204, 0.7053], ["B", 0.1192, 0.9127, 0.1045], ["O", 0.0731, 0.3227, 0.339], ["B", 0.1191, 0.2813, 0.8732], ["B", 0.7386, 0.0041, 0.5516], ["O", 0.6304, 0.0151, 0.7732], ["O", 0.5275, 0.1272, 0.8905], ["O", 0.1404, 0.8617, 0.7068], ["O", 0.6213, 0.7362, 0.5249], ["O", 0.8785, 0.2678, 0.0339], ["B", 0.676, 0.5396, 0.4058], ["O", 0.7276, 0.7888, 0.9805], ["B", 0.772, 0.0504, 0.9718], ["O", 0.5887, 0.819, 0.3533], ["B", 0.3201, 0.3233, 0.8499], ["B", 0.4848, 0.1819, 0.2046], ["O", 0.9943, 0.5987, 0.817], ["B", 0.9479, 0.0081, 0.0626], ["B", 0.6061, 0.0521, 0.8764], ["O", 0.7438, 0.9347, 0.6381], ["O", 0.487, 0.7737, 0.9603], ["B", 0.7117, 0.9459, 0.7435], ["O", 0.5914, 0.2142, 0.2028], ["O", 0.2655, 0.056, 0.2332], ["B", 0.7699, 0.3025, 0.6235], ["Al", 0.6941, 0.5985, 0.7423], ["O", 0.5762, 0.6545, 0.6916], ["B", 0.2442, 0.8485, 0.6728], ["O", 0.4293, 0.9265, 0.8618], ["B", 0.7553, 0.7917, 0.8761], ["O", 0.2472, 0.343, 0.1435], ["O", 0.9122, 0.5325, 0.1809], ["O", 0.3954, 0.7132, 0.2908], ["O", 0.4392, 0.6835, 0.5543], ["B", 0.7215, 0.3732, 0.8015], ["O", 0.3123, 0.6126, 0.9179], ["O", 0.2678, 0.1643, 0.0726], ["B", 0.0322, 0.0462, 0.5803], ["O", 0.4866, 0.8485, 0.1367], ["O", 0.0919, 0.5074, 0.1192], ["O", 0.0434, 0.7267, 0.4418], ["O", 0.7194, 0.5313, 0.5096], ["O", 0.0258, 0.1051, 0.4853], ["B", 0.029, 0.2463, 0.2749], ["O", 0.7764, 0.331, 0.8888], ["O", 0.0358, 0.6805, 0.1797], ["O", 0.0468, 0.0963, 0.6777], ["Al", 0.906, 0.6767, 0.7449], ["O", 0.2644, 0.761, 0.6045], ["O", 0.2788, 0.665, 0.4439], ["B", 0.9344, 0.7244, 0.4521], ["O", 0.8844, 0.6264, 0.4748], ["B", 0.5467, 0.6928, 0.5939], ["O", 0.605, 0.7011, 0.0946], ["O", 0.6476, 0.6364, 0.3618], ["B", 0.056, 0.4031, 0.415], ["O", 0.3257, 0.9167, 0.6997], ["O", 0.8173, 0.5998, 0.6547], ["B", 0.4386, 0.1584, 0.8323], ["B", 0.7154, 0.4099, 0.2596], ["O", 0.7466, 0.3033, 0.2576], ["O", 0.1152, 0.4945, 0.4093]]}, "structure_after_r2scan": {"lattice_angstrom": [[12.178, 0.028, -0.183], [0.028, 12.455, 0.35], [-0.183, 0.35, 12.519]], "sites_fractional": [["B", 0.5371, 0.7526, 0.0666], ["B", 0.0986, 0.5865, 0.8289], ["B", 0.8157, 0.2527, 0.9491], ["O", 0.3763, 0.0596, 0.7631], ["O", 0.6414, 0.1879, 0.3975], ["B", 0.4145, 0.8044, 0.916], ["Al", 0.1311, 0.3709, 0.0896], ["O", 0.9885, 0.1678, 0.3097], ["B", 0.3026, 0.6877, 0.337], ["O", 0.9701, 0.3957, 0.4838], ["O", 0.4628, 0.0522, 0.2339], ["B", 0.3642, 0.0012, 0.2563], ["O", 0.6664, 0.0165, 0.9727], ["O", 0.34, 0.4133, 0.8192], ["B", 0.0347, 0.5664, 0.1455], ["O", 0.016, 0.9272, 0.0903], ["B", 0.7262, 0.6942, 0.0577], ["O", 0.3071, 0.7712, 0.9138], ["O", 0.7009, 0.328, 0.7156], ["O", 0.86, 0.8302, 0.4457], ["O", 0.0301, 0.2401, 0.8155], ["O", 0.8727, 0.3512, 0.6409], ["B", 0.2603, 0.6775, 0.8871], ["B", 0.6583, 0.2266, 0.2951], ["B", 0.0398, 0.8727, 0.6605], ["O", 0.9718, 0.7919, 0.6842], ["O", 0.4062, 0.2416, 0.8038], ["B", 0.6137, 0.7288, 0.4123], ["O", 0.9452, 0.9933, 0.3743], ["B", 0.8333, 0.546, 0.1607], ["O", 0.2181, 0.2622, 0.8337], ["O", 0.7899, 0.0029, 0.4757], ["B", 0.2463, 0.0707, 0.114], ["O", 0.6725, 0.1071, 0.5711], ["O", 0.0981, 0.3214, 0.9685], ["O", 0.1481, 0.6734, 0.8755], ["B", 0.2748, 0.4994, 0.8315], ["O", 0.0541, 0.293, 0.6302], ["O", 0.8129, 0.6282, 0.0854], ["O", 0.1972, 0.685, 0.2826], ["O", 0.728, 0.2852, 0.5342], ["O", 0.7896, 0.151, 0.9228], ["B", 0.324, 0.7147, 0.5413], ["B", 0.9658, 0.3464, 0.5828], ["O", 0.8443, 0.0051, 0.0499], ["O", 0.3689, 0.9033, 0.3049], ["B", 0.9786, 0.0949, 0.3952], ["B", 0.6805, 0.1952, 0.4998], ["B", 0.8015, 0.6012, 0.5458], ["B", 0.1407, 0.7313, 0.1877], ["Al", 0.4708, 0.8147, 0.2675], ["Al", 0.1262, 0.6425, 0.4077], ["B", 0.382, 0.9509, 0.7796], ["O", 0.1636, 0.4982, 0.8095], ["O", 0.0047, 0.9559, 0.5896], ["O", 0.419, 0.2372, 0.1821], ["O", 0.7837, 0.7037, 0.8194], ["O", 0.1932, 0.9967, 0.0548], ["O", 0.6908, 0.4894, 0.8056], ["O", 0.6618, 0.4428, 0.3652], ["B", 0.9646, 0.2193, 0.0912], ["O", 0.7765, 0.8918, 0.8325], ["O", 0.1753, 0.8267, 0.1475], ["B", 0.3178, 0.2466, 0.1329], ["B", 0.8686, 0.939, 0.4356], ["O", 0.0269, 0.2845, 0.1641], ["O", 0.7528, 0.4884, 0.2066], ["O", 0.9997, 0.1165, 0.0887], ["B", 0.0359, 0.2159, 0.7113], ["B", 0.1279, 0.9173, 0.0971], ["O", 0.0686, 0.346, 0.3323], ["B", 0.1165, 0.2797, 0.8748], ["B", 0.7316, 0.0151, 0.5654], ["O", 0.6299, 0.0125, 0.783], ["O", 0.5152, 0.1099, 0.8911], ["O", 0.1466, 0.8793, 0.7003], ["O", 0.6177, 0.7305, 0.5234], ["O", 0.8801, 0.2701, 0.04], ["B", 0.6732, 0.5368, 0.4144], ["O", 0.7451, 0.7794, 0.9849], ["B", 0.7685, 0.0578, 0.984], ["O", 0.5864, 0.8146, 0.3502], ["B", 0.3184, 0.3055, 0.8191], ["B", 0.4911, 0.1558, 0.209], ["O", 0.9924, 0.589, 0.7991], ["B", 0.9527, 0.0181, 0.0739], ["B", 0.6027, 0.0443, 0.8831], ["O", 0.7436, 0.9427, 0.6515], ["O", 0.4991, 0.7457, 0.9624], ["B", 0.7154, 0.9501, 0.7554], ["O", 0.5997, 0.1845, 0.2142], ["O", 0.2646, 0.0479, 0.2225], ["B", 0.7651, 0.3211, 0.63], ["Al", 0.6924, 0.6138, 0.7457], ["O", 0.5708, 0.6711, 0.6968], ["B", 0.2451, 0.8446, 0.6693], ["O", 0.4353, 0.9035, 0.8677], ["B", 0.7671, 0.7926, 0.8818], ["O", 0.2574, 0.3347, 0.1435], ["O", 0.9406, 0.5229, 0.1882], ["O", 0.3994, 0.693, 0.3008], ["O", 0.4305, 0.7013, 0.559], ["B", 0.7229, 0.3863, 0.8053], ["O", 0.3241, 0.591, 0.8653], ["O", 0.2787, 0.1656, 0.068], ["B", 0.0111, 0.0647, 0.5909], ["O", 0.4878, 0.8173, 0.1315], ["O", 0.1083, 0.5061, 0.1001], ["O", 0.0332, 0.7399, 0.4294], ["O", 0.7235, 0.5309, 0.5153], ["O", 0.0023, 0.1265, 0.4962], ["B", 0.027, 0.2652, 0.2773], ["O", 0.7768, 0.3417, 0.8949], ["O", 0.0535, 0.6758, 0.1553], ["O", 0.0195, 0.1109, 0.6869], ["Al", 0.9062, 0.6842, 0.7404], ["O", 0.2468, 0.7629, 0.598], ["O", 0.2714, 0.6704, 0.4475], ["B", 0.9252, 0.7409, 0.4512], ["O", 0.8751, 0.6439, 0.4768], ["B", 0.5404, 0.7021, 0.5958], ["O", 0.6261, 0.6869, 0.1], ["O", 0.6371, 0.6315, 0.3682], ["B", 0.0497, 0.4167, 0.4108], ["O", 0.3413, 0.8859, 0.7029], ["O", 0.8082, 0.6212, 0.6531], ["B", 0.4313, 0.1357, 0.8191], ["B", 0.7177, 0.412, 0.2791], ["O", 0.7333, 0.3052, 0.266], ["O", 0.1068, 0.509, 0.411]]}, "run_times": ["r²SCAN and HSE06 on the channel in our DFT code, 2 runs (3 to 12 atoms): 22 to 28 s each on 16 vCPUs (AMD EPYC, Intel Xeon).", "melt, quench and vibrations of the glass with PET-MAD, 6 runs (130 atoms): 1,109 to 1,446 s each on 4 vCPUs (Intel Xeon).", "r²SCAN relaxation of the glass in our DFT code, 6 runs (130 atoms): 233 to 2,054 s each on 16 vCPUs (AMD EPYC, Intel Xeon).", "levels of the glass in our DFT code, once with HSE06 and twice with dielectric-dependent PBE0, 6 runs (130 atoms): 219 to 491 s each on 16 vCPUs (AMD EPYC, Intel Xeon).", "melt and quench of the film with PET-MAD, 16 runs (157 atoms): 1,131 to 3,409 s each on 4 vCPUs (AMD EPYC, Intel Xeon).", "relaxation of the sheet on the film with PET-MAD and D3, 16 runs (193 atoms): 766 to 889 s each on 4 vCPUs (AMD EPYC).", "r²SCAN+rVV10 relaxation of the stack in our DFT code, 16 runs (193 atoms): 57 to 166 s each on 16 vCPUs (AMD EPYC, Intel Xeon)."]}